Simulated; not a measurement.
{"material": "amorphous Si₅₀B₂₂Zn₁₈Al₁₀ oxide", "nominal_atomic_percent": {"Al": 3.76, "B": 8.27, "O": 62.41, "Si": 18.8, "Zn": 6.77}, "how_its_cells_were_made": "The learned potential PET-MAD-S 1.6 cooled 6 melts of about 100 atoms (starting temperature 4200 to 4500 K) at 120 K/ps, with its pressure corrected to DFT's, to 45% of their starting temperature, and then to 300 K in a few ps. VASP, in r²SCAN+rVV10 without spin, then relaxed each glass's atoms and volume at 0 K. Springs kept the hot anions from pairing. So fast a quench leaves more disorder than a real glass has, and the composition may really crystallise or unmix.", "cell": "Number 6 of 6. One cell's values scatter about the glass's.", "atoms_in_the_cell": {"Al": 4, "B": 8, "O": 63, "Si": 19, "Zn": 7}, "structure": {"method": "A learned potential's quench, last relaxed in r²SCAN+rVV10 by our DFT code.", "cubic_cell_side_angstrom": 10.903, "positions_angstrom": {"Al": [[0.46, 3.37, 5.66], [0.95, 3.31, 8.79], [4.18, 0.2, 0.61], [0.42, 8.17, 7.06]], "B": [[7.69, 9.32, 2.99], [6.62, 4.33, 6.73], [8.73, 3.0, 5.87], [3.9, 9.15, 4.34], [10.9, 5.53, 7.56], [1.78, 7.85, 0.36], [9.03, 9.51, 0.64], [10.04, 2.43, 10.23]], "O": [[7.0, 2.19, 9.57], [6.64, 5.14, 7.83], [9.98, 3.21, 9.11], [7.79, 3.55, 6.71], [7.87, 5.98, 1.84], [4.48, 1.27, 1.88], [0.3, 6.05, 3.56], [6.78, 10.73, 8.2], [3.07, 9.03, 5.43], [4.87, 1.68, 8.16], [6.84, 8.18, 2.97], [8.93, 9.04, 3.66], [10.18, 9.05, 1.17], [7.84, 6.14, 4.49], [9.06, 2.18, 0.22], [4.62, 9.22, 7.59], [0.44, 1.79, 6.4], [4.9, 3.24, 3.45], [1.77, 8.69, 1.42], [4.33, 3.74, 0.84], [6.92, 8.06, 7.81], [6.66, 2.66, 1.4], [5.57, 5.98, 3.19], [2.96, 5.71, 3.52], [1.41, 4.54, 10.02], [0.54, 9.57, 3.55], [0.87, 6.57, 7.65], [2.44, 2.61, 8.27], [7.11, 10.56, 3.38], [0.8, 0.24, 1.42], [3.96, 5.83, 8.96], [10.24, 10.37, 5.7], [4.01, 8.11, 3.5], [2.78, 0.6, 10.58], [4.47, 9.42, 1.03], [0.92, 6.84, 0.17], [8.39, 6.92, 10.27], [8.8, 1.63, 5.93], [2.81, 8.05, 10.33], [0.56, 4.3, 7.26], [9.58, 5.74, 7.76], [8.9, 9.94, 10.22], [0.57, 10.31, 9.82], [10.1, 8.72, 8.21], [6.51, 9.83, 5.8], [2.91, 0.28, 7.1], [10.58, 7.93, 5.51], [3.72, 2.45, 5.88], [5.56, 7.85, 10.27], [4.56, 10.33, 4.18], [10.01, 5.07, 0.52], [5.67, 4.08, 5.81], [3.95, 6.77, 1.29], [9.79, 0.43, 8.09], [1.99, 8.77, 7.65], [5.55, 0.21, 10.37], [1.42, 3.77, 4.32], [1.44, 4.64, 1.71], [7.9, 9.58, 1.38], [7.72, 4.41, 10.56], [9.67, 3.77, 5.25], [0.47, 1.96, 10.33], [6.0, 1.46, 5.02]], "Si": [[3.45, 1.79, 7.35], [7.53, 2.82, 0.08], [6.24, 9.44, 7.33], [1.5, 5.03, 3.32], [3.18, 9.62, 6.93], [6.07, 10.8, 4.56], [5.04, 2.77, 1.89], [7.08, 6.59, 3.16], [10.22, 9.2, 4.57], [1.22, 0.55, 10.79], [10.06, 10.09, 9.08], [0.56, 9.62, 1.96], [5.05, 2.8, 5.0], [4.25, 8.01, 0.29], [6.03, 0.99, 9.03], [0.7, 5.25, 0.42], [8.51, 5.72, 0.39], [10.07, 0.83, 6.52], [4.12, 6.62, 2.92]], "Zn": [[5.71, 6.64, 8.67], [8.62, 7.37, 8.44], [3.65, 4.61, 10.32], [2.55, 6.96, 8.57], [9.62, 5.86, 4.4], [6.45, 9.43, 0.15], [8.4, 4.35, 8.54]]}}, "density": {"method": "The volume that VASP's r²SCAN+rVV10 gave after the learned potential's quench.", "known_error": "It was 4% from the measured density (root mean square) in 45 oxide glasses and dense films.", "g_per_cm3": 2.81}, "thermal_conductivity": {"method": "Calculated by the harmonic theory of Allen and Feldman, in r²SCAN+rVV10 without spin, by our plane-wave PAW DFT code. That relaxed the cell's atoms again at its volume, to 0.003 eV/Å, and found its force constants by perturbation theory, at 500 eV and Γ. They were interpolated to 4×4×4 wavevectors, with the long-ranged forces of the Born charges. A mode's diffusivity sums its couplings to the others by the heat flux, and we gave that sum's delta function a Gaussian's standard deviation of 1.5 meV, which is four spacings of the lower half of the modes. The modes have Bose–Einstein statistics, and the structure is frozen at every temperature. Anharmonicity, the long free paths of sound waves, any electrons' heat and a film's interfaces are left out.", "known_error": "It usually reads low, and it failed its check on films. For about 55 bulk oxide glasses at room temperature, it gave a median 0.8 of the measured value, and 0.65 to 1.1 for eight in ten. About a quarter of those were measured as diffusivities, which we multiplied by our own heat capacities. For 19 oxide and nitride films the median was 0.8 too, but that range was 0.5 to 1.6, and it predicted the changes between one laboratory's films no better than assuming none. In–Zn and In–Ga–Zn oxides read 0.45 to 0.75, and no oxide of Hf or Zr could be checked. Other temperatures are nearly unchecked, and the cold values can be much lower still, as Si₃N₄'s was at 100 K.", "at_300_k_w_per_m_k": 0.821, "along_x_y_and_z_at_300_k_w_per_m_k": [0.819, 0.811, 0.833], "by_temperature_w_per_m_k": {"100 K": 0.43, "150 K": 0.582, "200 K": 0.687, "250 K": 0.763, "300 K": 0.821, "400 K": 0.901, "500 K": 0.951, "600 K": 0.985}}, "dielectric_response": {"method": "Perturbation theory in r²SCAN+rVV10 by our DFT code, on a shifted 2×2×2 mesh, with the ions' part from the harmonic modes at Γ. One soft mode can dominate that part in a cell.", "known_error": "These weren't themselves checked against measurements. In 356 oxide cells both constants were a median 2% above those of a method in VASP, whose static constant erred by about 25% against measured oxides. That one was 1.6 to 1.8 times too high for five of nine films with much La or Zr, and only 0.4 to 0.6 of the four highest measured constants, those of Nb₂O₅, SrTa₂O₆, LaLuO₃ and a bismuth borate.", "electronic_dielectric_constant": 2.48, "static_dielectric_constant": 6.22, "mean_born_charges_e": {"Al": 2.74, "B": 2.26, "O": -1.67, "Si": 3.28, "Zn": 2.02}}, "run_times": ["r²SCAN+rVV10 relaxation, perturbation theory with a field and Allen–Feldman sums in our DFT code (101 atoms): 396 s on 16 vCPUs (AMD EPYC)."]}